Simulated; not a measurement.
{"formula": "FrYZnPo3", "space_group": "Cmcm", "property": "orbital make-up of the electronic states", "method": {"name": "r²SCAN+rVV10, with Löwdin's projections of the states", "program": "our DFT code", "known_error": "In our tests on 61 crystals, our DFT code and VASP agreed within 0.05 eV on a centre and 1 point on a share nine times in ten, but another choice of orbitals often changes a share by 10 to 60% of itself, and typically moves a centre by 0.1 eV, or by 0.3 for an early metal's d and 0.7 for a metal's p."}, "notes": ["Our DFT code projects the states on free atoms' orbitals, made orthogonal by Löwdin's method, and our own script averages over energy, so counts and shares are approximate.", "A shell's centre is the mean energy of the middle 80% of its filled states, over all its element's atoms, and its marks are the means around their 10% and 90% points. Its count includes its share of the bonds, so a formally empty shell has one too.", "In our tests against measurement (in arXiv:1505.05245 and arXiv:2007.11150), r²SCAN put the d states of Zn and Cd 1.6 to 3.2 eV too high.", "Energies are from the valence-band top, and states are counted down to −17 eV. A shell may have gaps between its marks, so its centre is a mean and needn't be a level. Weight in a distant band can pull a mark far out, and the centre too.", "The shares of the highest filled and the lowest empty state are means over any states that are degenerate with them. Those within 0.3 eV can differ, since a flatter band nearby can outweigh that state.", "The d shell of Y is wide enough to take in part of the neighbours' states, so its weight in the filled states can be too high.", "These states are calculated without spin–orbit coupling, which would split Po 6p, and could mix or swap the make-up of the band edges.", "The remaining notes are on the crystal's structure and ground state.", "Nearly all the compounds of Fr and Po from which the hull is built are copies of like elements' compounds, so a missing competing phase is likelier than usual.", "The ground state's two gaps alone don't show whether spin–orbit coupling has inverted the bands.", "Without spin–orbit coupling, the gap in r²SCAN+rVV10 of a compound of Pb, Bi or Po can be far wider than the real one, as it is in PbTe and Bi₂Te₃.", "With spin–orbit coupling a gap in r²SCAN+rVV10 is usually too narrow, unless the bands are inverted, so it needn't be nearer the real one than the gap without."], "caution": "Some of these results are doubtful; see the notes after them.", "structure": {"cell": {"a": 4.484, "b": 17.358, "c": 11.892}, "sites": [["Fr", "4c", 0, 0.2543, 0.25], ["Y", "4a", 0, 0, 0], ["Zn", "4c", 0, 0.5406, 0.25], ["Po", "4c", 0, 0.9411, 0.25], ["Po", "8f", 0, 0.3766, 0.5545]], "relaxed_in": "r²SCAN+rVV10", "starting_structure": "a guess, made by putting other elements into another crystal's structure, with its cell estimated from like compounds, by learned potentials and a fit to DFT's volumes"}, "values": {"filled_shells": {"Y 4d": {"electrons_per_atom": 1.9, "centre_eV": -2.46, "lower_mark_eV": -9.3, "upper_mark_eV": -1.2}, "Zn 3d": {"electrons_per_atom": 10.0, "centre_eV": -7.15, "lower_mark_eV": -7.2, "upper_mark_eV": -7.1}, "Po 6p": {"electrons_per_atom": 4.8, "centre_eV": -2.0, "lower_mark_eV": -3.9, "upper_mark_eV": -0.8}}, "shares_within_0.3_eV_of_the_valence_band_top_percent": {"Po 6p": 94, "Y 4d": 3, "Zn 3d": 1, "the rest": 2}, "shares_within_0.3_eV_of_the_conduction_band_bottom_percent": {"Y 4d": 39, "Po 6p": 15, "the rest": 46}, "shares_of_the_highest_filled_state_percent": {"Po 6p": 98, "Zn 3d": 1, "the rest": 1}, "shares_of_the_lowest_empty_state_percent": {"Y 4d": 23, "Po 6p": 13, "the rest": 64}}, "ground_state": {"method": "r²SCAN+rVV10", "program": "our DFT code", "energy_above_hull_meV_per_atom": 0, "magnetic_order": "none"}, "notes_on_the_results": {"notes": ["The rest of the states lies in shells that aren't named, such as most elements' outer s, or in no orbital, as between the atoms. At the conduction-band bottom it is so large that the named shells are a poor description. Most metals' empty p shells aren't projected on, so their neighbours' counts and shares take in part of that weight."]}, "run_times": {"this_property": ["Our DFT code, r²SCAN+rVV10 single point with density of states (12 atoms, 108 k-points, 845-point k-mesh for the density of states): 92 s on 16 vCPUs (Intel Xeon)."]}}